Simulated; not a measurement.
{"material": "amorphous SiO₂/largely crystalline HfO₂ with an oxide layer of 50% Nb and 50% Ta", "family": "dipole layers between amorphous silica and largely crystalline hafnia", "design": {"dopant": "Nb", "codopant": "Ta", "share": 50}, "added_cations_1e14_per_cm2": {"Nb": 3.63, "Ta": 3.63}, "method": "Learned potentials made this structure. NEP89 quenched the two films, and PET-MAD relaxed them, and then, with every mass set to 25 u, melted the middle of the stack at 5000 K, held it at 3200 K for 4.5 ps, cooled it to 1400 K in 9 ps and then to 100 K, and relaxed it. r²SCAN at 500 eV (PAW, Γ point, dipole correction) then relaxed it for up to 12 steps, towards 0.12 eV/Å. Atoms tagged 0 stayed where the potentials put them, and those tagged 2 moved as one body. The undoped stacks' and crystalline oxides' values were calculated beforehand in the DFT code, with the same PAW files. A threshold shift is the vacuum step of a blank, which is the same stack with a layer of HfO₂, less this stack's.", "check_against_measurements": "This method missed its check: for six elements, differences between mean shifts were 0.32 V off, where 0.25 was allowed and predicting no change gives 0.44. That supports a large change's direction, and not its size. The other quantities are unchecked. No measured shift was compared for Nb.", "limits": "There is no silicon channel, gate metal or fixed charge, and the layer was put at the interface by hand. The potentials have no explicit long-range electrostatics. PET-MAD's energies favour large dipoles more than r²SCAN's do, so it probably exaggerates differences between layers. The slab's free faces can set its gap. The melt's height is fixed by an assumed volume for each oxide, which the added thickness mostly repeats.", "note": "This is one small glass. Its step scatters from glass to glass by 0.6 to 1.2 V, depending on the layer, so only the mean of many is a prediction. A state's shares are as the DFT code divides it among the atoms, and another division would give other shares.", "zero_of_the_shifts": "The blank only adds HfO₂ to HfO₂, which should shift nothing, yet its vacuum step lies 0.26 ± 0.05 V from that of the stack with no layer, for an unknown cause. So the zero of these shifts is unsure by about that much, and those from the blank were mostly more negative than the measured ones. This layer's mean shift is negative from the blank and positive from the stack with no layer, so the calculation doesn't show which way it moves a threshold.", "threshold_shift_of_all_cells_V": {"mean": -0.201, "standard_error": 0.067, "cells": 128, "mean_from_the_stack_with_no_layer": 0.063}, "r2SCAN": {"vacuum_step_hafnia_less_silica_eV": -1.363, "slab_gap_eV": 3.04, "highest_filled_state_shares": {"Si": 0.02, "O": 0.95, "Hf": 0.04, "Nb": 0.0, "Ta": 0.0}, "lowest_empty_state_shares": {"Si": 0.01, "O": 0.34, "Hf": 0.06, "Nb": 0.59, "Ta": 0.01}, "threshold_shift_V": -0.942, "largest_force_left_eV_per_angstrom": 0.096, "dopants": {"Nb": {"effective_coordination_number": 4.85, "oxygen_bond_angstrom": 1.944, "share_of_its_oxygens_on_Si": 0.16, "share_of_its_oxygens_on_Hf": 0.68}, "Ta": {"effective_coordination_number": 4.83, "oxygen_bond_angstrom": 1.922, "share_of_its_oxygens_on_Si": 0.25, "share_of_its_oxygens_on_Hf": 0.6}}, "Si_O_Si_bridges": 42, "oxygens_on_one_Si": 12, "O_O_bonds": 0}, "structure_from_the_learned_potentials": {"cell_angstrom": [10.5, 10.5, 30.0], "elements": "Si O Si Si Si O O Si O O Si O O O O O Si O Si O O O O Si O Si Si O O O O Si O O O Si Si Si O O O Si Si Si Si O Si O O O O O O Si O O Si O O O O O O O O O Si O O Si O O Hf Hf O O O O Hf O Hf O O O O O O O Hf O O O O Hf Hf O O O Hf Hf O O Hf Hf O O O Hf O O O O O O O Hf Hf O Hf O O O O O O O O Hf O Hf O Hf Hf O O Hf O Hf O Hf O Hf Hf O O O O O O Nb O Nb Ta O O O O Ta Ta O O Ta Nb O O O O Nb O O O O", "tags": "0001010000011000011101010110001101000011101101101010110000110100111010112122212111221112112122221221222122112211222122111122111212112112212211111111111111111111111111111111", "positions_angstrom": [[4.517, 4.554, 6.279], [3.075, 4.313, 6.972], [4.161, 9.939, 6.296], [3.246, 7.067, 12.138], [8.043, 7.101, 6.361], [3.476, 2.931, 11.232], [4.951, 3.144, 5.622], [3.866, 0.668, 8.777], [1.1, 3.578, 8.639], [8.564, 9.489, 8.727], [5.426, 1.963, 6.639], [6.403, 1.735, 12.581], [8.295, 4.442, 12.513], [9.339, 2.092, 8.367], [1.422, 2.11, 6.531], [8.844, 5.83, 5.765], [1.598, 0.598, 7.112], [5.619, 1.383, 15.051], [3.267, 1.34, 11.521], [7.34, 10.056, 13.565], [9.036, 8.365, 6.423], [5.852, 6.043, 9.739], [6.899, 2.22, 7.205], [6.822, 5.042, 12.736], [2.257, 0.732, 8.59], [5.975, 7.158, 10.922], [8.342, 9.137, 10.278], [7.51, 6.721, 7.859], [4.508, 1.939, 7.993], [8.569, 0.456, 6.47], [10.257, 6.06, 11.914], [0.196, 7.646, 11.95], [5.689, 4.797, 7.386], [3.278, 5.402, 12.124], [2.621, 10.382, 6.076], [6.006, 6.187, 8.158], [9.541, 4.578, 6.48], [8.461, 1.982, 6.986], [3.658, 8.565, 17.487], [5.706, 4.321, 11.811], [0.021, 8.392, 13.357], [9.264, 9.726, 7.26], [4.152, 4.056, 12.188], [3.684, 9.922, 18.268], [1.624, 3.633, 7.086], [0.284, 3.625, 12.987], [7.619, 0.663, 12.442], [5.227, 0.574, 5.824], [6.981, 8.28, 10.389], [0.638, 4.596, 6.221], [1.638, 1.152, 11.636], [5.017, 7.252, 7.437], [2.208, 10.192, 19.03], [5.093, 1.8, 13.582], [9.304, 4.631, 8.114], [4.519, 5.859, 5.288], [5.155, 7.275, 5.81], [0.322, 10.137, 7.305], [5.312, 2.28, 19.01], [4.065, 0.549, 10.36], [6.736, 7.377, 5.427], [0.767, 0.74, 14.348], [4.384, 8.617, 5.389], [4.37, 9.854, 7.935], [9.687, 8.426, 10.888], [9.848, 3.682, 10.581], [9.812, 4.53, 11.985], [8.979, 3.137, 5.964], [10.391, 9.678, 17.302], [10.008, 3.449, 8.999], [3.943, 0.85, 12.918], [4.447, 7.624, 11.169], [3.665, 2.83, 23.192], [2.062, 6.478, 20.534], [8.908, 1.42, 22.707], [3.667, 1.458, 24.666], [1.918, 3.948, 22.89], [3.725, 2.576, 21.08], [0.166, 2.834, 23.188], [7.127, 2.524, 21.047], [5.307, 1.039, 20.682], [0.362, 5.228, 20.411], [5.414, 1.42, 22.706], [3.663, 6.718, 24.637], [8.645, 2.183, 18.995], [0.347, 0.08, 20.705], [5.067, 10.009, 19.229], [1.92, 9.205, 22.878], [5.409, 6.389, 20.568], [2.015, 9.012, 15.4], [7.166, 4.279, 24.711], [6.495, 4.812, 14.319], [3.662, 4.276, 24.712], [0.169, 8.088, 23.158], [5.414, 5.426, 24.276], [8.914, 3.945, 22.896], [7.044, 0.012, 20.791], [3.671, 9.514, 24.696], [8.918, 0.164, 24.284], [0.298, 9.076, 19.282], [5.413, 3.946, 22.9], [0.168, 4.278, 24.705], [7.168, 8.085, 23.162], [3.71, 3.83, 19.444], [0.165, 6.718, 24.63], [5.411, 6.673, 22.684], [4.55, 3.55, 16.485], [9.029, 6.257, 20.545], [5.423, 9.203, 22.881], [1.918, 6.678, 22.68], [3.495, 0.175, 21.105], [7.713, 5.817, 16.656], [7.163, 1.46, 24.668], [0.17, 9.516, 24.696], [0.167, 1.459, 24.657], [8.844, 1.083, 20.694], [3.67, 8.086, 23.16], [7.163, 6.718, 24.639], [7.123, 3.759, 19.386], [3.666, 7.692, 21.008], [9.016, 0.343, 15.571], [1.998, 2.541, 19.257], [8.91, 6.675, 22.681], [7.172, 9.515, 24.702], [7.196, 5.281, 20.82], [5.418, 4.841, 19.048], [0.17, 7.82, 20.988], [1.917, 5.426, 24.269], [9.041, 7.539, 18.875], [7.163, 2.832, 23.193], [7.417, 8.833, 17.322], [6.928, 8.954, 19.364], [8.915, 5.426, 24.271], [10.47, 7.21, 16.4], [7.29, 7.826, 21.033], [5.42, 0.164, 24.285], [1.921, 1.422, 22.705], [10.476, 3.484, 19.017], [8.918, 9.203, 22.879], [1.921, 0.164, 24.282], [5.804, 7.429, 18.99], [0.162, 9.3, 15.13], [3.676, 7.934, 15.544], [0.43, 4.591, 17.348], [9.064, 1.419, 12.676], [1.417, 7.48, 18.762], [8.487, 8.352, 15.246], [4.343, 3.26, 13.622], [5.077, 6.401, 16.248], [2.007, 1.143, 20.625], [8.847, 4.736, 19.076], [8.631, 7.353, 16.918], [9.183, 0.744, 17.413], [1.796, 7.586, 11.56], [5.48, 9.062, 15.358], [0.004, 1.98, 17.468], [3.654, 5.168, 20.917], [5.453, 1.942, 16.976], [1.426, 6.128, 17.292], [4.003, 0.743, 17.312], [2.544, 6.218, 15.883], [0.359, 1.724, 12.916], [7.105, 9.801, 15.468], [3.605, 7.544, 13.6], [0.007, 2.527, 20.963], [8.904, 10.151, 19.166], [7.054, 0.751, 17.056], [5.997, 4.908, 16.134], [7.908, 0.034, 10.996], [6.88, 3.403, 17.262], [2.564, 5.317, 18.692], [6.698, 6.586, 12.274]]}, "structure_after_r2SCAN": {"cell_angstrom": [10.5, 10.5, 30.0], "elements": "Si O Si Si Si O O Si O O Si O O O O O Si O Si O O O O Si O Si Si O O O O Si O O O Si Si Si O O O Si Si Si Si O Si O O O O O O Si O O Si O O O O O O O O O Si O O Si O O Hf Hf O O O O Hf O Hf O O O O O O O Hf O O O O Hf Hf O O O Hf Hf O O Hf Hf O O O Hf O O O O O O O Hf Hf O Hf O O O O O O O O Hf O Hf O Hf Hf O O Hf O Hf O Hf O Hf Hf O O O O O O Nb O Nb Ta O O O O Ta Ta O O Ta Nb O O O O Nb O O O O", "tags": "0001010000011000011101010110001101000011101101101010110000110100111010112122212111221112112122221221222122112211222122111122111212112112212211111111111111111111111111111111", "positions_angstrom": [[4.517, 4.554, 6.279], [3.075, 4.313, 6.972], [4.161, 9.939, 6.296], [3.196, 7.069, 12.169], [8.043, 7.101, 6.361], [3.426, 2.925, 11.278], [4.951, 3.144, 5.622], [3.866, 0.668, 8.777], [1.1, 3.578, 8.639], [8.564, 9.489, 8.727], [5.426, 1.963, 6.639], [6.399, 1.737, 12.613], [8.254, 4.414, 12.48], [9.339, 2.092, 8.367], [1.422, 2.11, 6.531], [8.844, 5.83, 5.765], [1.598, 0.598, 7.112], [5.594, 1.375, 15.093], [3.248, 1.325, 11.542], [7.302, 10.064, 13.619], [9.036, 8.365, 6.423], [5.812, 6.026, 9.732], [6.899, 2.22, 7.205], [6.794, 5.032, 12.724], [2.257, 0.732, 8.59], [5.932, 7.142, 10.914], [8.298, 9.11, 10.271], [7.51, 6.721, 7.859], [4.508, 1.939, 7.993], [8.569, 0.456, 6.47], [10.209, 6.057, 11.968], [0.136, 7.649, 11.989], [5.689, 4.797, 7.386], [3.254, 5.405, 12.188], [2.621, 10.382, 6.076], [6.006, 6.187, 8.158], [9.541, 4.578, 6.48], [8.461, 1.982, 6.986], [3.534, 8.632, 17.501], [5.667, 4.308, 11.814], [-0.067, 8.424, 13.382], [9.264, 9.726, 7.26], [4.12, 4.052, 12.219], [3.553, 9.985, 18.297], [1.624, 3.633, 7.086], [0.241, 3.613, 13.007], [7.586, 0.631, 12.46], [5.227, 0.574, 5.824], [6.938, 8.248, 10.34], [0.638, 4.596, 6.221], [1.626, 1.102, 11.672], [5.017, 7.252, 7.437], [2.078, 10.257, 19.066], [5.088, 1.794, 13.61], [9.304, 4.631, 8.114], [4.519, 5.859, 5.288], [5.155, 7.275, 5.81], [0.322, 10.137, 7.305], [5.182, 2.318, 19.06], [4.057, 0.567, 10.365], [6.736, 7.377, 5.427], [0.686, 0.79, 14.41], [4.384, 8.617, 5.389], [4.37, 9.854, 7.935], [9.635, 8.403, 10.901], [9.852, 3.69, 10.582], [9.785, 4.519, 11.998], [8.979, 3.137, 5.964], [10.216, 9.659, 17.347], [10.008, 3.449, 8.999], [3.945, 0.843, 12.934], [4.408, 7.599, 11.197], [3.518, 2.838, 23.271], [1.925, 6.514, 20.616], [8.761, 1.427, 22.786], [3.52, 1.466, 24.746], [1.77, 3.956, 22.969], [3.602, 2.584, 21.157], [0.019, 2.841, 23.266], [6.981, 2.544, 21.116], [5.177, 1.068, 20.748], [0.228, 5.262, 20.494], [5.266, 1.427, 22.785], [3.516, 6.725, 24.716], [8.494, 2.213, 19.06], [0.226, 0.108, 20.79], [4.92, 10.069, 19.271], [1.773, 9.212, 22.957], [5.271, 6.422, 20.643], [1.875, 9.01, 15.434], [7.018, 4.286, 24.79], [6.489, 4.829, 14.314], [3.515, 4.283, 24.791], [0.021, 8.096, 23.237], [5.266, 5.434, 24.355], [8.767, 3.953, 22.974], [6.903, 0.032, 20.848], [3.524, 9.522, 24.775], [8.771, 0.171, 24.363], [0.17, 9.115, 19.35], [5.266, 3.954, 22.979], [0.02, 4.286, 24.784], [7.021, 8.092, 23.242], [3.573, 3.872, 19.551], [0.017, 6.726, 24.709], [5.264, 6.681, 22.763], [4.492, 3.588, 16.43], [8.888, 6.287, 20.623], [5.275, 9.21, 22.96], [1.77, 6.685, 22.759], [3.362, 0.187, 21.175], [7.595, 5.879, 16.738], [7.015, 1.468, 24.747], [0.022, 9.523, 24.775], [0.02, 1.467, 24.736], [8.7, 1.117, 20.769], [3.522, 8.093, 23.239], [7.015, 6.726, 24.718], [6.986, 3.798, 19.459], [3.518, 7.721, 21.082], [8.898, 0.437, 15.634], [1.857, 2.599, 19.377], [8.762, 6.682, 22.76], [7.025, 9.522, 24.781], [7.06, 5.306, 20.896], [5.274, 4.874, 19.159], [0.028, 7.855, 21.056], [1.77, 5.434, 24.348], [8.895, 7.573, 18.95], [7.016, 2.839, 23.272], [7.31, 8.89, 17.378], [6.786, 8.981, 19.422], [8.768, 5.433, 24.35], [10.358, 7.207, 16.457], [7.146, 7.851, 21.098], [5.273, 0.171, 24.364], [1.774, 1.429, 22.784], [10.335, 3.514, 19.106], [8.77, 9.211, 22.958], [1.774, 0.172, 24.361], [5.638, 7.482, 19.065], [0.04, 9.361, 15.16], [3.566, 7.968, 15.576], [0.329, 4.616, 17.452], [9.055, 1.357, 12.638], [1.275, 7.517, 18.824], [8.395, 8.41, 15.315], [4.335, 3.251, 13.646], [4.978, 6.406, 16.198], [1.882, 1.158, 20.704], [8.717, 4.767, 19.166], [8.541, 7.407, 16.989], [9.052, 0.777, 17.495], [1.738, 7.578, 11.604], [5.389, 9.088, 15.399], [-0.085, 1.961, 17.599], [3.503, 5.188, 21.026], [5.336, 1.993, 17.022], [1.32, 6.157, 17.372], [3.875, 0.804, 17.337], [2.445, 6.258, 15.965], [0.33, 1.714, 12.927], [6.996, 9.862, 15.525], [3.525, 7.586, 13.627], [-0.161, 2.555, 21.04], [8.793, 10.187, 19.246], [6.931, 0.798, 17.147], [5.942, 4.94, 16.116], [7.823, -0.02, 11.014], [6.762, 3.46, 17.323], [2.459, 5.371, 18.783], [6.676, 6.576, 12.257]]}, "run_times": ["melt and quench of 2 cells with the learned potential PET-MAD, 64 runs (172 atoms): 2,566 to 5,999 s each on 4 vCPUs (AMD EPYC, Intel Xeon).", "r²SCAN relaxation, 128 runs (172 atoms): 135 to 1,030 s each on 16 vCPUs (AMD EPYC, Intel Xeon).", "HSE06 single point, 4 runs (172 atoms): 442 to 1,088 s each on 16 vCPUs (AMD EPYC, Intel Xeon)."]}